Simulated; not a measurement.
{"formula": "KCa4(BO3)3", "space_group": "Ama2", "property": "Seebeck coefficient against doping and temperature", "of": {"carriers": "electrons"}, "method": {"name": "Boltzmann equation at a constant relaxation time, on HSE06's bands with spin–orbit coupling, as our own script fitted them to its levels and r²SCAN's", "program": "The DFT code and BoltzTraP2 26.3.1", "known_error": "In our only tests with gaps over 1 eV in r²SCAN, on three oxides and TiCoSb, whose gaps reach 2.2 eV, it fell short of all 14 measured coefficients, typically by a third. Our checks add no k-points between the lines that a note describes, so a value can occasionally be off by several times what they show, above all where many bands cross near an edge, as in a supercell."}, "notes": ["Each mass is that of one parabolic band with as many electrons and the same conductivity or Seebeck coefficient.", "The values without an axis are for grains of all orientations side by side.", "While one sign of carrier conducts, the coefficient depends on how the relaxation time changes with energy, and not on its length. The second set of values has scattering in proportion to the density of states, which in doped crystals missed measurements by more, nearly always falling short, and sometimes had the wrong sign.", "The highest power factor is sought among the dopings of 10¹⁷ to 10²¹ per cm³ that give the coefficient the carriers' own sign, and leave the Fermi level within 0.5 eV of the gap.", "Doping only moves the Fermi level in the static crystal's bands, which is crude at 10²¹ per cm³. Phonon drag and polarons are left out, and whether the crystal can be so doped or so heated isn't calculated.", "The remaining notes are on the crystal's structure and ground state.", "The gap in r²SCAN is typically 20 to 30% too narrow, by our tests."], "values": {"net_doping_per_cm3": [1e+18, 1e+19, 1e+20, 1e+21], "seebeck_coefficient_microvolt_per_K": {"300 K": [-411, -220, -71, null], "600 K": [-501, -306, -131, null], "900 K": [-558, -361, -178, -64]}, "seebeck_coefficient_with_scattering_by_density_of_states_microvolt_per_K": {"300 K": [-366, -179, -44, null], "600 K": [-453, -258, -90, null], "900 K": [-504, -307, -126, 26]}, "seebeck_coefficient_by_axis_microvolt_per_K": {"a": {"300 K": [null, null, -71, null], "600 K": [-501, -305, -131, null], "900 K": [-557, -360, -177, -57]}, "b": {"300 K": [-411, -220, -71, null], "600 K": [-502, -306, -131, null], "900 K": [-559, -362, -180, -73]}, "c": {"300 K": [-411, -220, -71, null], "600 K": [-501, -305, -131, null], "900 K": [-557, -360, -176, -61]}}, "conductivity_over_relaxation_time_1e18_per_ohm_m_s": {"300 K": [0.053, 0.53, 5.0, null], "600 K": [0.051, 0.51, 4.9, null], "900 K": [0.049, 0.48, 4.7, 31]}, "conductivity_over_relaxation_time_by_axis_1e18_per_ohm_m_s": {"a": {"300 K": [null, null, 5.1, null], "600 K": [0.052, 0.52, 4.9, null], "900 K": [0.049, 0.49, 4.7, 31]}, "b": {"300 K": [0.059, 0.59, 5.6, null], "600 K": [0.057, 0.57, 5.5, null], "900 K": [0.055, 0.54, 5.3, 38]}, "c": {"300 K": [0.046, 0.45, 4.3, null], "600 K": [0.044, 0.44, 4.2, null], "900 K": [0.042, 0.42, 4.0, 25]}}, "fermi_level_above_the_conduction_band_bottom_eV": {"300 K": [-0.06, 0.01, 0.14, null], "600 K": [-0.17, -0.05, 0.12, null], "900 K": [-0.31, -0.13, 0.09, 0.47]}, "conductivity_mass_in_electron_masses": {"300 K": [0.53, 0.54, 0.56, null], "600 K": [0.55, 0.56, 0.58, null], "900 K": [0.58, 0.58, 0.6, 0.9]}, "seebeck_mass_in_electron_masses": {"300 K": [0.53, 0.53, 0.53, null], "600 K": [0.53, 0.53, 0.54, null], "900 K": [0.55, 0.55, 0.57, 0.73]}, "highest_power_factor_over_relaxation_time_1e10_W_per_m_K2_s": {"300 K": 3.0, "600 K": 8.4, "900 K": 16}, "doping_at_that_power_factor_per_cm3": {"300 K": 3e+19, "600 K": 1e+20, "900 K": 2e+20}, "seebeck_coefficient_at_that_power_factor_microvolt_per_K": {"300 K": -135, "600 K": -128, "900 K": -122}, "gap_of_these_bands_eV": 6.49}, "structure": {"cell": {"a": 10.602, "b": 11.477, "c": 6.508}, "sites": [["K", "4b", 0.25, 0.0812, 0.0005], ["Ca", "4a", 0, 0, 0.469], ["Ca", "4b", 0.25, 0.3468, 0.2413], ["Ca", "8c", 0.0288, 0.2866, 0.6102], ["B", "4a", 0, 0, 0.8963], ["B", "4b", 0.25, 0.1211, 0.4438], ["B", "4b", 0.25, 0.3267, 0.8184], ["O", "4a", 0, 0, 0.1063], ["O", "4b", 0.25, 0.0342, 0.586], ["O", "4b", 0.25, 0.3523, 0.6134], ["O", "8c", 0.0264, 0.3983, 0.2909], ["O", "8c", 0.1376, 0.1657, 0.3636], ["O", "8c", 0.1379, 0.3087, 0.924]], "relaxed_in": "r²SCAN", "starting_structure": "a measured one from the Crystallography Open Database"}, "ground_state": {"method": "r²SCAN", "program": "dft", "energy_above_hull_meV_per_atom": 0, "magnetic_order": "none"}, "notes_on_the_results": {"notes": ["The bands are r²SCAN's, corrected by a fit to HSE06's own levels at 37 k-points. Near the edges the fit misses a point that is left out of it by about 2 meV, on average.", "The bands have a gap of 6.49 eV, against a gap of 5.42 eV in r²SCAN with spin–orbit coupling.", "Within 0.3 eV of their bottom, the conduction bands have minima at Γ (one valley).", "The sums count the calculated bands' states within 1.2 eV of the band edges, with BoltzTraP2's limit on the Fermi function's argument (fd._FD_XMAX) set to 60. For the second set, our script finds the mean squared velocity at each energy in bins of 0.005 meV, on up to eight randomly shifted k-meshes.", "BoltzTraP2 interpolated the bands from 240 k-points that symmetry leaves distinct, and misses further points near the edges by about 1 meV. The crystal's lattice planes lie up to 10.6 Å apart, so each k-point near a band edge was put on a line of 12 across the zone, at right angles to those planes. As a check, the sums were repeated with lines of half as many, and with a Fourier series that is smoother from one line to the next, each time with other random shifts. That changes the given tables of Seebeck coefficients and conductivities by 5% or less, with a coefficient's size taken as at least 86 μV/K and at most 500. Any that it changes by over 5%, or doesn't give, is null, as is an axis's coefficient wherever its conductivity is. So is any mass or power factor that rests on one, or itself changes by over 10%, or whose best doping isn't settled.", "A Seebeck coefficient is also null where the Fermi level would lie over 0.5 eV beyond the gap, which wasn't calculated."]}, "run_times": {"this_property": ["r²SCAN+SOC single point with band energies, 6 runs (34 atoms, 24 k-points): from 29 s (bands at 9 k-points) to 1.9 min (bands at 66 k-points) on 16 vCPUs, summing to 6.0 min.", "Gaussian-process model of a hybrid's correction to the bands, 3 runs: 1 to 2 s each on 4 vCPUs (AMD EPYC), summing to 4 s.", "HSE06+SOC single point with band energies, 5 runs (34 atoms, 16 k-points, bands at 6 k-points, light settings): 4.8 to 5.6 min each on 32 vCPUs (Intel Xeon), summing to 26 min.", "r²SCAN+SOC single point with band energies, 3 runs (34 atoms, 24 k-points, bands at 53 k-points): 2.5 to 4.9 min each on 16 vCPUs (Intel Xeon), summing to 12 min.", "BoltzTraP2, band interpolation and Boltzmann transport, 3 runs (34 atoms, 40 bands): from 47 s (240 irreducible k-points) to 73 s (164 irreducible k-points) on 4 vCPUs (AMD EPYC), summing to 2.9 min.", "BoltzTraP2, band interpolation and search for valleys (34 atoms, 40 bands, 87 irreducible k-points): 2 s on 4 vCPUs (AMD EPYC).", "Together these used 19 vCPU-hours."]}}